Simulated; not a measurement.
{"material": "amorphous SiO₂/largely crystalline HfO₂ with an oxide layer of 50% Gd and 50% Ho", "family": "dipole layers between amorphous silica and largely crystalline hafnia", "design": {"dopant": "Ho", "codopant": "Gd", "share": 50}, "added_cations_1e14_per_cm2": {"Gd": 3.63, "Ho": 3.63}, "method": "Learned potentials made this structure. NEP89 quenched the two films, and PET-MAD relaxed them, and then, with every mass set to 25 u, melted the middle of the stack at 5000 K, held it at 3200 K for 4.5 ps, cooled it to 1400 K in 9 ps and then to 100 K, and relaxed it. r²SCAN in VASP at 420 eV (PAW, Γ point, dipole correction) then relaxed it for up to 12 steps, towards 0.12 eV/Å. Atoms tagged 0 stayed where the potentials put them, and those tagged 2 moved as one body. A threshold shift is the vacuum step of a blank, which is the same stack with a layer of HfO₂, less this stack's. The learned potential is poor for open 4f shells, so it melted Y in place of Gd, and only the DFT relaxation tells the two apart. There Gd is trivalent, with its 4f electrons held in the core, so their levels are left out of the gap. The learned potential is poor for open 4f shells, so it melted Y in place of Ho, and only the DFT relaxation tells the two apart. There Ho is trivalent, with its 4f electrons held in the core, so their levels are left out of the gap. Our DFT code has no PAW file of Eu, Gd or Yb with 4f in the core, so VASP calculated these cells. The undoped ones are our DFT code's.", "check_against_measurements": "This method missed its check: for six elements, differences between mean shifts were 0.32 V off, where 0.25 was allowed and predicting no change gives 0.44. That supports a large change's direction, and not its size. The other quantities are unchecked. Measured with Gd alone, in other stacks: about −0.35 V from a cap of unknown dose, though +0.11 V without the gate's silicon overlayer (Caraveo-Frescas et al., Applied Physics Letters, 2012). No measured shift was compared for Ho.", "limits": "There is no silicon channel, gate metal or fixed charge, and the layer was put at the interface by hand. The potentials have no explicit long-range electrostatics. PET-MAD's energies favour large dipoles more than r²SCAN's do, so it probably exaggerates differences between layers. The slab's free faces can set its gap. The melt's height is fixed by an assumed volume for each oxide, which the added thickness mostly repeats.", "note": "This is one small glass. Its step scatters from glass to glass by 0.6 to 1.2 V, depending on the layer, so only the mean of many is a prediction. A state's shares are of its weight inside VASP's PAW spheres, and another division would give other shares.", "caution": "Some of these results are doubtful; see the notes after them.", "zero_of_the_shifts": "The blank only adds HfO₂ to HfO₂, which should shift nothing, yet its vacuum step lies 0.26 ± 0.05 V from that of the stack with no layer, for an unknown cause. So the zero of these shifts is unsure by about that much, and those from the blank were mostly more negative than the measured ones.", "threshold_shift_of_all_cells_V": {"mean": -0.358, "standard_error": 0.07, "cells": 127, "mean_from_the_stack_with_no_layer": -0.099}, "r2SCAN": {"vacuum_step_hafnia_less_silica_eV": -1.21, "slab_gap_eV": 3.83, "highest_filled_state_shares": {"Si": 0.0, "O": 0.93, "Hf": 0.04, "Gd": 0.01, "Ho": 0.01}, "lowest_empty_state_shares": {"Si": 0.0, "O": 0.14, "Hf": 0.85, "Gd": 0.0, "Ho": 0.0}, "threshold_shift_V": 0.589, "largest_force_left_eV_per_angstrom": 0.113, "dopants": {"Gd": {"effective_coordination_number": 5.72, "oxygen_bond_angstrom": 2.314, "share_of_its_oxygens_on_Si": 0.7, "share_of_its_oxygens_on_Hf": 0.48}, "Ho": {"effective_coordination_number": 5.44, "oxygen_bond_angstrom": 2.26, "share_of_its_oxygens_on_Si": 0.5, "share_of_its_oxygens_on_Hf": 0.7}}, "Si_O_Si_bridges": 38, "oxygens_on_one_Si": 20, "O_O_bonds": 0}, "structure_from_the_learned_potentials": {"cell_angstrom": [10.5, 10.5, 30.0], "elements": "Si O O Si Si O O O O Si O O O Si O Si O Si O O O O Si O Si Si Si Si O O Si O O O Si Si Si Si O O O O Si O O O Si O O O O O O O O Si O O O O O O O O O Si O Si O Si O Si O O O Hf O O Hf O Hf Hf Hf O O Hf Hf O Hf O O O Hf O Hf O O O O O Hf Hf O O Hf O Hf O O O O O O Hf Hf O O Hf O O O O O Hf O Hf O O O Hf O Hf O O O Hf Hf O O Hf O O O O O Gd Ho O O O O O O Ho O O Gd Gd O Ho O O Ho Gd", "tags": "01111010111010101101110001110011001101001000010100111111110111100010000121221121212121122221121111212221221111211112212212112222221221121211212111111111111111111111", "positions_angstrom": [[6.169, 8.598, 8.845], [7.114, 0.576, 14.269], [9.792, 3.151, 10.063], [8.126, 9.705, 10.414], [8.525, 3.162, 13.443], [3.147, 6.063, 7.086], [0.225, 4.645, 15.184], [7.966, 6.501, 6.343], [5.386, 7.63, 10.082], [8.72, 0.378, 14.286], [8.171, 4.462, 14.438], [3.481, 0.656, 8.506], [3.93, 2.851, 12.39], [1.668, 5.991, 7.776], [6.849, 10.191, 11.206], [1.436, 3.488, 6.477], [9.214, 1.685, 17.146], [4.21, 3.325, 17.451], [7.749, 8.847, 9.037], [10.127, 6.453, 19.582], [4.998, 1.695, 10.445], [3.142, 6.742, 11.437], [9.06, 3.06, 6.823], [9.16, 4.525, 7.467], [2.323, 1.757, 8.694], [10.095, 4.304, 11.161], [4.734, 6.45, 11.094], [1.688, 6.387, 10.838], [2.502, 4.258, 5.464], [5.231, 5.897, 5.686], [9.445, 7.022, 10.258], [9.09, 5.598, 10.972], [0.892, 1.212, 9.215], [1.892, 6.64, 9.256], [5.95, 7.62, 13.773], [1.422, 5.702, 14.616], [6.396, 6.218, 6.83], [4.627, 9.911, 15.052], [6.425, 4.864, 7.767], [9.197, 1.808, 7.856], [5.118, 9.064, 13.708], [5.918, 7.503, 7.686], [6.14, 3.351, 7.19], [2.119, 2.193, 7.141], [5.834, 2.175, 8.26], [2.911, 2.922, 9.727], [3.899, 4.96, 6.113], [3.412, 9.062, 15.727], [10.445, 3.09, 5.882], [4.702, 3.563, 6.441], [5.507, 6.657, 12.523], [9.138, 1.989, 14.425], [1.124, 4.869, 11.061], [9.812, 3.667, 12.589], [7.254, 2.747, 12.594], [4.122, 3.187, 10.813], [4.689, 4.777, 10.663], [9.121, 0.452, 10.083], [7.493, 2.953, 6.308], [7.515, 7.935, 13.872], [8.725, 8.266, 11.088], [0.402, 7.414, 10.97], [1.602, 6.73, 15.918], [9.209, 6.753, 8.674], [0.376, 6.528, 6.856], [5.028, 0.92, 8.924], [8.876, 10.016, 15.694], [9.854, 1.72, 9.338], [5.696, 10.062, 8.424], [9.309, 6.097, 7.226], [1.32, 4.409, 7.837], [9.199, 5.238, 15.406], [7.38, 10.101, 22.718], [8.884, 5.008, 16.976], [2.127, 2.366, 24.484], [5.631, 3.737, 23.009], [5.215, 6.329, 20.453], [2.958, 2.98, 16.521], [3.882, 6.321, 24.111], [5.474, 3.623, 20.941], [2.13, 3.736, 23.011], [3.18, 2.791, 14.4], [9.13, 8.987, 23.011], [5.896, 8.748, 20.788], [5.633, 5.176, 24.535], [7.362, 10.184, 20.171], [0.323, 8.292, 20.158], [7.379, 7.575, 22.527], [0.382, 6.322, 24.111], [0.378, 7.574, 22.527], [9.13, 7.617, 24.484], [2.617, 6.264, 20.084], [0.111, 6.743, 17.417], [5.632, 10.426, 24.534], [3.962, 1.362, 20.506], [3.911, 10.135, 19.527], [0.546, 2.724, 19.02], [6.967, 7.085, 18.337], [2.128, 7.616, 24.486], [2.215, 3.86, 20.881], [2.13, 8.986, 23.013], [7.382, 6.322, 24.11], [3.875, 7.574, 22.528], [2.075, 1.054, 20.886], [0.381, 1.073, 24.109], [0.38, 10.1, 22.721], [0.211, 1.542, 20.53], [0.854, 6.522, 13.382], [3.992, 7.864, 18.215], [7.136, 2.754, 18.495], [0.377, 2.324, 22.525], [1.276, 8.158, 18.299], [0.047, 10.227, 19.504], [0.601, 4.628, 19.852], [7.158, 6.896, 20.302], [9.13, 10.425, 24.535], [3.874, 2.324, 22.525], [7.412, 2.906, 20.402], [0.382, 4.851, 22.722], [2.131, 10.425, 24.535], [2.107, 8.745, 20.939], [5.628, 2.367, 24.48], [9.432, 3.614, 20.871], [3.926, 4.785, 20.11], [2.133, 5.174, 24.536], [3.881, 1.073, 24.109], [9.128, 2.367, 24.48], [3.881, 4.85, 22.721], [5.628, 7.617, 24.483], [9.131, 3.738, 23.009], [1.008, 4.954, 17.947], [7.381, 1.074, 24.108], [3.88, 10.1, 22.721], [8.796, 8.649, 20.788], [3.933, 2.676, 18.936], [5.63, 8.988, 23.01], [3.899, 7.996, 20.194], [7.376, 2.326, 22.524], [6.031, 1.106, 20.54], [9.843, 10.35, 17.55], [9.132, 5.176, 24.535], [7.483, 4.993, 19.88], [7.382, 4.853, 22.719], [1.133, 0.495, 17.001], [8.655, 1.157, 20.557], [2.754, 9.744, 17.719], [3.763, 6.792, 16.428], [1.464, 2.236, 14.527], [5.751, 9.981, 16.25], [4.291, 0.92, 14.467], [5.633, 7.005, 15.292], [4.397, 4.916, 17.963], [9.349, 6.853, 15.389], [0.636, 2.716, 16.656], [2.826, 4.894, 14.512], [9.339, 8.312, 17.624], [9.621, 7.95, 13.273], [5.879, 1.079, 12.58], [5.533, 3.07, 16.554], [6.89, 4.815, 17.805], [7.598, 10.2, 18.214], [9.54, 10.072, 13.186], [7.064, 1.339, 16.71], [7.419, 8.354, 16.485]]}, "structure_after_r2SCAN": {"cell_angstrom": [10.5, 10.5, 30.0], "elements": "Si O O Si Si O O O O Si O O O Si O Si O Si O O O O Si O Si Si Si Si O O Si O O O Si Si Si Si O O O O Si O O O Si O O O O O O O O Si O O O O O O O O O Si O Si O Si O Si O O O Hf O O Hf O Hf Hf Hf O O Hf Hf O Hf O O O Hf O Hf O O O O O Hf Hf O O Hf O Hf O O O O O O Hf Hf O O Hf O O O O O Hf O Hf O O O Hf O Hf O O O Hf Hf O O Hf O O O O O Gd Ho O O O O O O Ho O O Gd Gd O Ho O O Ho Gd", "tags": "01111010111010101101110001110011001101001000010100111111110111100010000121221121212121122221121111212221221111211112212212112222221221121211212111111111111111111111", "positions_angstrom": [[6.169, 8.598, 8.845], [7.28, 0.5, 14.313], [9.758, 3.149, 10.047], [8.154, 9.687, 10.416], [8.628, 3.045, 13.39], [3.147, 6.063, 7.086], [0.343, 4.527, 15.025], [7.966, 6.501, 6.343], [5.395, 7.622, 10.061], [8.885, 0.282, 14.138], [8.216, 4.245, 14.48], [3.481, 0.656, 8.506], [4.019, 2.828, 12.36], [1.668, 5.991, 7.776], [6.833, 10.126, 11.166], [1.436, 3.488, 6.477], [9.312, 1.461, 16.889], [4.363, 3.143, 17.288], [7.749, 8.847, 9.037], [10.337, 6.231, 19.43], [5.021, 1.672, 10.437], [3.19, 6.698, 11.396], [9.06, 3.06, 6.823], [9.16, 4.525, 7.467], [2.323, 1.757, 8.694], [10.103, 4.303, 11.12], [4.768, 6.405, 11.03], [1.702, 6.371, 10.858], [2.502, 4.258, 5.464], [5.231, 5.897, 5.686], [9.452, 7.014, 10.25], [9.094, 5.592, 10.961], [0.892, 1.212, 9.215], [1.892, 6.64, 9.256], [6.037, 7.501, 13.681], [1.548, 5.576, 14.46], [6.396, 6.218, 6.83], [4.693, 9.763, 14.981], [6.425, 4.864, 7.767], [9.197, 1.808, 7.856], [5.226, 8.959, 13.629], [5.918, 7.503, 7.686], [6.14, 3.351, 7.19], [2.119, 2.193, 7.141], [5.834, 2.175, 8.26], [2.934, 2.908, 9.723], [3.899, 4.96, 6.113], [3.49, 8.881, 15.63], [10.445, 3.09, 5.882], [4.702, 3.563, 6.441], [5.583, 6.555, 12.438], [9.353, 1.864, 14.268], [1.128, 4.842, 10.97], [9.858, 3.697, 12.565], [7.364, 2.621, 12.54], [4.169, 3.164, 10.781], [4.729, 4.741, 10.594], [9.115, 0.449, 10.061], [7.493, 2.953, 6.308], [7.601, 7.822, 13.788], [8.73, 8.242, 11.07], [0.41, 7.406, 10.96], [1.701, 6.609, 15.752], [9.209, 6.753, 8.674], [0.376, 6.528, 6.856], [5.028, 0.92, 8.924], [9.234, 9.718, 15.382], [9.854, 1.72, 9.338], [5.696, 10.062, 8.424], [9.309, 6.097, 7.226], [1.32, 4.409, 7.837], [9.316, 5.075, 15.308], [7.624, 9.84, 22.486], [9.083, 4.864, 16.898], [2.37, 2.104, 24.251], [5.874, 3.476, 22.776], [5.453, 6.098, 20.26], [3.074, 2.818, 16.401], [4.126, 6.06, 23.879], [5.715, 3.377, 20.728], [2.374, 3.474, 22.778], [3.296, 2.67, 14.315], [9.373, 8.726, 22.779], [6.15, 8.508, 20.597], [5.877, 4.914, 24.302], [7.591, 9.955, 19.961], [0.553, 8.077, 19.953], [7.623, 7.314, 22.294], [0.626, 6.061, 23.879], [0.621, 7.313, 22.294], [9.374, 7.356, 24.252], [2.852, 6.026, 19.922], [0.265, 6.53, 17.266], [5.876, 10.164, 24.301], [4.223, 1.137, 20.312], [4.204, 9.898, 19.385], [0.739, 2.515, 18.796], [7.181, 6.862, 18.168], [2.371, 7.354, 24.254], [2.436, 3.615, 20.673], [2.373, 8.725, 22.78], [7.626, 6.061, 23.878], [4.119, 7.313, 22.295], [2.322, 0.829, 20.61], [0.624, 0.812, 23.876], [0.624, 9.839, 22.488], [0.459, 1.307, 20.288], [1.036, 6.41, 13.2], [4.186, 7.651, 18.058], [7.326, 2.582, 18.29], [0.62, 2.063, 22.292], [1.498, 7.872, 18.14], [0.352, 10.007, 19.239], [0.828, 4.411, 19.653], [7.388, 6.655, 20.118], [9.374, 10.164, 24.302], [4.118, 2.063, 22.293], [7.653, 2.687, 20.18], [0.626, 4.59, 22.489], [2.375, 10.163, 24.303], [2.345, 8.518, 20.717], [5.871, 2.106, 24.247], [9.66, 3.387, 20.66], [4.154, 4.571, 19.958], [2.377, 4.913, 24.304], [4.124, 0.812, 23.877], [9.371, 2.106, 24.248], [4.124, 4.589, 22.488], [5.872, 7.355, 24.25], [9.374, 3.477, 22.776], [1.213, 4.768, 17.766], [7.625, 0.812, 23.875], [4.123, 9.839, 22.489], [9.046, 8.464, 20.586], [4.164, 2.432, 18.746], [5.874, 8.727, 22.778], [4.144, 7.77, 20.01], [7.62, 2.065, 22.292], [6.291, 0.882, 20.311], [9.997, 10.167, 17.316], [9.375, 4.914, 24.302], [7.692, 4.764, 19.681], [7.625, 4.592, 22.486], [1.26, 0.353, 16.782], [8.905, 0.919, 20.275], [2.853, 9.593, 17.66], [3.853, 6.623, 16.293], [1.577, 2.131, 14.38], [5.818, 9.843, 16.173], [4.354, 0.778, 14.403], [5.705, 6.858, 15.179], [4.573, 4.722, 17.815], [9.436, 6.684, 15.252], [0.751, 2.522, 16.464], [2.955, 4.77, 14.432], [9.555, 8.135, 17.466], [9.741, 7.944, 13.242], [5.941, 0.99, 12.577], [5.671, 2.891, 16.37], [7.057, 4.626, 17.629], [7.797, 9.985, 17.993], [9.517, 10.069, 12.86], [7.131, 1.167, 16.585], [7.558, 8.182, 16.343]]}, "notes_on_the_results": {"known_limit": "Where our DFT code holds a lanthanide's 4f shell in the core, it uses pslibrary's PAW files with an added f projector. That projector was set by agreement with VASP, so a repeat in VASP isn't wholly independent. "}, "run_times": ["melt and quench of 2 cells with the learned potential PET-MAD, 64 runs (164 atoms): 2,110 to 5,670 s each on 4 vCPUs (AMD EPYC, Intel Xeon).", "r²SCAN relaxation in VASP, 128 runs (164 atoms): 1,532 to 10,243 s each on 16 vCPUs (AMD EPYC, Intel Xeon).", "HSE06 single point in VASP, 4 runs (164 atoms): 1,679 to 2,540 s each on 16 vCPUs (AMD EPYC, Intel Xeon)."]}